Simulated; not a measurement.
{"formula": "Na4CdTeO6", "space_group": "C2", "property": "relaxed structure and formation energy", "method": {"name": "r²SCAN", "program": "dft", "known_error": "On oxides and halides in our tests, it missed measured formation enthalpies by 0.07 eV per atom and volumes by 1% on average. Its competing phases and elements may have used any of our builds. Put on one zero, their energies agreed within 0.13 meV per atom in nine of ten, but about one magnetic run in fifty ended in another state."}, "notes": ["A learned potential took the relaxation's first steps, and DFT finished it. No distortion of lower symmetry was looked for, except any that an order of spins or orbitals brings, so the crystal may be unstable against one.", "The values with spin–orbit coupling rest on a further run, with no atom moved. All the others leave it out.", "The hull is built from a list of measured and predicted phases of these elements, in the same method. Most of those were relaxed by a learned potential and then loosely by DFT, which in a few left the potential's cell as it was.", "A label such as Na1 counts that element's sites, in the structure's order.", "The formation energy is relative to bcc Na, hcp Cd, trigonal Te and O₂ molecules.", "Our list of phases has no other structure of this formula, so none was compared.", "The gap in r²SCAN is typically 20 to 30% too narrow, by our tests."], "values": {"formation_energy_eV_per_atom": -1.655, "energy_above_hull_meV_per_atom": 0, "cohesive_energy_eV_per_atom": 3.71, "band_gap_eV": 2.59, "gap_is_direct": false, "least_direct_gap_eV": 2.63, "density_g_per_cm3": 4.8, "volume_Å3_per_atom": 12.34, "magnetic_order": "none", "formation_energy_with_spin_orbit_eV_per_atom": -1.648, "band_gap_with_spin_orbit_eV": 2.58, "least_direct_gap_with_spin_orbit_eV": 2.63, "dimensions_of_bonding": 3, "is_polar": true, "nearest_neighbours_Å": {"Te–O": 1.95, "Cd–O": 2.3, "Na–O": 2.31}, "neighbours": {"Na1": "6 O (2 at 2.31, 2 at 2.32 and 2 at 2.73 Å) [NaO₆ octahedron, uneven bonds, angles 73 to 108°]", "Na2 and Na3": "6 O at 2.33 to 2.63 Å [NaO₆ octahedron, uneven bonds, angles 71 to 100°]", "Na4": "6 O (2 at 2.34, 2 at 2.35 and 2 at 2.39 Å) [NaO₆ octahedron, angles 72 to 100°]", "Cd": "6 O (2 at 2.30, 2 at 2.31 and 2 at 2.35 Å) [CdO₆ octahedron, angles 72 to 99°]", "Te": "6 O (2 at 1.95, 2 at 1.96 and 2 at 1.97 Å) [TeO₆ octahedron]", "O1 and O3": "1 Te at 1.96 to 1.97 Å, 1 Cd at 2.31 to 2.35 Å and 4 Na at 2.31 to 2.63 Å", "O2": "1 Te at 1.95 Å, 1 Cd at 2.30 Å and 4 Na (3 at 2.34 to 2.37 and 1 at 2.73 Å)"}, "shortest_distances_of_other_pairs_Å": {"Na–Na": 3.17, "Na–Cd": 3.25}, "lowest_mixture_of_other_formulas": [{"formula": "Na4TeO5", "space_group": "P-1", "share_of_atoms": 0.833, "formation_energy_eV_per_atom": -1.699, "structure_is_from": "the Materials Project"}, {"formula": "CdO", "space_group": "Fm-3m", "share_of_atoms": 0.167, "formation_energy_eV_per_atom": -1.257, "structure_is_from": "the Materials Project"}], "energy_above_that_mixture_meV_per_atom": -30}, "structure": {"cell": {"a": 5.687, "b": 9.76, "c": 5.693, "beta": 110.36}, "sites": [["Na", "2a", 0, 0, 0], ["Na", "2a", 0, 0.3248, 0], ["Na", "2a", 0, 0.664, 0], ["Na", "2b", 0, 0.1632, 0.5], ["Cd", "2b", 0, 0.8305, 0.5], ["Te", "2b", 0, 0.496, 0.5], ["O", "4c", 0.2079, 0.6402, 0.715], ["O", "4c", 0.2105, 0.4934, 0.294], ["O", "4c", 0.2177, 0.3562, 0.7159]], "relaxed_in": "r²SCAN", "before_relaxation": {"source": "a guess, made by putting other elements into another crystal's structure, and relaxing or resizing it with learned potentials", "space_group": "C2", "cell": {"a": 5.679, "b": 9.756, "c": 5.695, "beta": 110.31}, "sites": [["Na", "2a", 0, 0, 0], ["Na", "2a", 0, 0.3249, 0], ["Na", "2a", 0, 0.6645, 0], ["Na", "2b", 0, 0.1637, 0.5], ["Cd", "2b", 0, 0.8308, 0.5], ["Te", "2b", 0, 0.4964, 0.5], ["O", "4c", 0.2089, 0.641, 0.7161], ["O", "4c", 0.2114, 0.4939, 0.2931], ["O", "4c", 0.2183, 0.3561, 0.7172]]}}, "notes_on_the_results": {"notes": ["Through their 6 O, Na1 to Na3 each share edges with 8 Na, 2 Cd and 2 Te, and corners with 2 Na (Na–O–Na 161 to 164°), 2 Cd and 2 Te. Through its 6 O, Na4 shares edges with 6 Na, 3 Cd and 3 Te, and corners with 6 Na (Na–O–Na 161 to 164°). Through its 6 O, Cd shares edges with 9 Na and 3 Te, and corners with 6 Na. Through its 6 O, Te shares edges with 9 Na and 3 Cd, and corners with 6 Na.", "The relaxed crystal is itself among the listed phases, one built by analogy with a form of Na₄ZnTeO₆.", "No moments survive from a start with parallel spins.", "The band gap is indirect, from a point near k = (0.56, 0, −0.56) to Γ. The least direct gap lies at Γ. Here k is in the reciprocal axes of the conventional cell."]}, "run_times": {"relaxation_and_ground_state": ["The learned potential PET-MAD, first guess at the structure, which DFT may not use (12 atoms): 9 s on 4 vCPUs (Intel Xeon).", "r²SCAN single point, 3 runs (12 atoms): from 4 s (36 k-points) to 20 s (256 k-points) on 4 vCPUs (AMD EPYC), summing to 35 s.", "r²SCAN relaxation (12 atoms, 4×4×4 k-mesh, 5 steps): 13 s on 4 vCPUs (AMD EPYC).", "r²SCAN single point with band energies (12 atoms, 4×4×4 k-mesh, bands at 129 k-points): 11 s on 16 vCPUs (Intel Xeon).", "r²SCAN single point with band energies (12 atoms, 4×4×4 k-mesh, bands at 25 k-points): 8 s on 4 vCPUs (AMD EPYC).", "r²SCAN+SOC single point with band energies (12 atoms, 36 k-points, bands at 13 k-points): 11 s on 16 vCPUs (Intel Xeon).", "Together these used 10 vCPU-minutes."]}}